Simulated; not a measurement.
{"material": "amorphous SiO₂/largely crystalline HfO₂ with an oxide layer of 75% Nb and 25% Ba", "family": "dipole layers between amorphous silica and largely crystalline hafnia", "design": {"dopant": "Nb", "codopant": "Ba", "share": 25}, "added_cations_1e14_per_cm2": {"Ba": 1.81, "Nb": 5.44}, "method": "Learned potentials made this structure. NEP89 quenched the two films, and PET-MAD relaxed them, and then, with every mass set to 25 u, melted the middle of the stack at 5000 K, held it at 3200 K for 4.5 ps, cooled it to 1400 K in 9 ps and then to 100 K, and relaxed it. r²SCAN at 500 eV (PAW, Γ point, dipole correction) then relaxed it for up to 12 steps, towards 0.12 eV/Å. Atoms tagged 0 stayed where the potentials put them, and those tagged 2 moved as one body. The undoped stacks' and crystalline oxides' values were calculated beforehand in the DFT code, with the same PAW files. A threshold shift is the vacuum step of a blank, which is the same stack with a layer of HfO₂, less this stack's.", "check_against_measurements": "This method missed its check: for six elements, differences between mean shifts were 0.32 V off, where 0.25 was allowed and predicting no change gives 0.44. That supports a large change's direction, and not its size. The other quantities are unchecked. No measured shift was compared for Ba. No measured shift was compared for Nb.", "limits": "There is no silicon channel, gate metal or fixed charge, and the layer was put at the interface by hand. The potentials have no explicit long-range electrostatics. PET-MAD's energies favour large dipoles more than r²SCAN's do, so it probably exaggerates differences between layers. The slab's free faces can set its gap. The melt's height is fixed by an assumed volume for each oxide, which the added thickness mostly repeats.", "note": "This is one small glass. Its step scatters from glass to glass by 0.6 to 1.2 V, depending on the layer, so only the mean of many is a prediction. A state's shares are as the DFT code divides it among the atoms, and another division would give other shares.", "zero_of_the_shifts": "The blank only adds HfO₂ to HfO₂, which should shift nothing, yet its vacuum step lies 0.26 ± 0.05 V from that of the stack with no layer, for an unknown cause. So the zero of these shifts is unsure by about that much, and those from the blank were mostly more negative than the measured ones.", "threshold_shift_of_all_cells_V": {"mean": -0.672, "standard_error": 0.066, "cells": 127, "mean_from_the_stack_with_no_layer": -0.406}, "r2SCAN": {"vacuum_step_hafnia_less_silica_eV": -1.575, "slab_gap_eV": 2.698, "highest_filled_state_shares": {"O": 0.96, "Si": 0.04, "Hf": 0.0, "Nb": 0.0, "Ba": 0.0}, "lowest_empty_state_shares": {"O": 0.31, "Si": 0.01, "Hf": 0.04, "Nb": 0.65, "Ba": 0.0}, "threshold_shift_V": 0.841, "largest_force_left_eV_per_angstrom": 0.063, "dopants": {"Ba": {"effective_coordination_number": 7.06, "oxygen_bond_angstrom": 2.824, "share_of_its_oxygens_on_Si": 0.47, "share_of_its_oxygens_on_Hf": 0.27}, "Nb": {"effective_coordination_number": 4.43, "oxygen_bond_angstrom": 1.911, "share_of_its_oxygens_on_Si": 0.28, "share_of_its_oxygens_on_Hf": 0.48}}, "Si_O_Si_bridges": 45, "oxygens_on_one_Si": 7, "O_O_bonds": 0}, "structure_from_the_learned_potentials": {"cell_angstrom": [10.5, 10.5, 30.0], "elements": "O O Si O O O O O O O Si O O O Si Si O O Si Si O O Si Si O O Si O Si Si O Si Si Si Si Si O Si Si O Si O Si O O O O O Si O O O O O O Si O O O O O O O Si O O Si O O O O O O Hf Hf Hf O O O Hf O O O O O Hf O O O Hf Hf Hf O O O Hf O O O O O Hf O O O O O O O Hf O O O O Hf O Hf O O Hf Hf O O O Hf O O O O O Hf O Hf Hf Hf Hf O Hf O O O Hf O Hf O O O O Nb Ba O Nb O Nb O O O O Nb O O O O O Ba O Nb Nb O", "tags": "1010001011010010111101101000001110001111111110101111000010000010000101112211222121112211111212222121121221212212111112122111222222211112111222211111111111111111111111111", "positions_angstrom": [[8.25, 8.507, 10.155], [10.096, 2.97, 6.219], [0.972, 9.608, 11.377], [10.276, 7.886, 8.342], [8.275, 9.634, 7.699], [0.673, 5.413, 7.461], [8.51, 5.057, 10.344], [6.567, 9.819, 5.554], [1.318, 6.49, 9.892], [1.193, 0.348, 12.371], [7.968, 6.648, 6.568], [6.938, 6.99, 12.93], [10.433, 0.871, 7.764], [6.603, 4.826, 8.56], [6.189, 8.406, 13.03], [10.237, 1.318, 6.209], [6.707, 2.598, 15.568], [7.022, 7.651, 20.801], [8.084, 1.975, 11.198], [2.113, 5.289, 10.782], [8.426, 7.992, 5.712], [3.457, 2.336, 11.406], [6.91, 5.415, 12.745], [3.906, 7.888, 8.118], [3.346, 6.352, 11.258], [9.047, 0.356, 5.585], [1.273, 0.52, 8.595], [5.052, 3.951, 6.739], [8.095, 9.594, 6.086], [8.754, 8.41, 8.651], [6.19, 5.054, 11.326], [3.616, 7.925, 11.163], [3.139, 2.705, 9.832], [2.573, 0.771, 6.055], [4.541, 2.48, 7.19], [5.128, 10.182, 6.219], [2.199, 8.605, 11.644], [1.72, 0.612, 13.864], [8.489, 9.501, 11.383], [7.33, 9.418, 12.489], [7.025, 4.453, 10.058], [6.043, 8.738, 14.617], [3.016, 3.103, 12.789], [2.822, 4.275, 9.723], [6.245, 4.659, 14.015], [2.347, 10.496, 7.49], [8.405, 4.798, 13.032], [4.578, 6.407, 7.969], [9.763, 4.027, 10.214], [0.529, 4.614, 10.963], [4.81, 8.409, 12.186], [7.052, 2.82, 10.266], [7.896, 7.128, 8.137], [5.435, 1.147, 6.901], [3.135, 2.264, 6.393], [9.962, 4.317, 7.182], [8.339, 0.465, 10.74], [4.354, 2.448, 8.796], [2.32, 7.533, 7.88], [6.473, 6.124, 6.211], [8.878, 5.3, 6.458], [1.109, 0.936, 5.374], [4.046, 8.417, 9.663], [0.96, 6.769, 8.355], [9.624, 3.639, 8.628], [4.681, 8.892, 7.105], [5.628, 5.337, 7.362], [1.864, 1.838, 9.33], [3.78, 10.468, 5.295], [9.998, 9.065, 11.869], [2.005, 2.21, 13.758], [0.917, 10.004, 9.808], [5.736, 5.738, 22.694], [6.99, 2.236, 24.275], [8.988, 4.026, 19.144], [6.629, 1.919, 17.423], [8.459, 5.741, 22.881], [5.736, 2.237, 22.693], [5.698, 0.488, 24.65], [3.359, 7.276, 19.213], [5.697, 7.493, 24.65], [9.921, 0.55, 21.046], [1.877, 3.89, 21.193], [0.075, 5.415, 18.82], [0.444, 3.989, 24.642], [9.575, 7.489, 23.168], [1.88, 7.544, 20.622], [9.743, 7.562, 20.908], [9.92, 9.383, 19.012], [3.517, 0.568, 19.144], [8.881, 0.742, 19.169], [6.993, 9.235, 24.275], [8.343, 0.881, 17.313], [3.211, 2.24, 22.89], [5.739, 9.234, 22.692], [9.573, 3.989, 23.167], [0.444, 0.488, 24.643], [0.577, 5.329, 16.078], [8.46, 9.238, 22.882], [5.064, 6.081, 18.806], [7.397, 9.87, 19.648], [4.323, 7.492, 23.18], [3.816, 8.429, 16.322], [8.14, 7.487, 24.698], [2.885, 3.989, 24.702], [4.533, 7.424, 21.017], [5.697, 3.991, 24.65], [4.837, 4.185, 20.749], [8.138, 3.989, 24.694], [1.735, 9.238, 24.275], [9.795, 4.096, 20.993], [0.443, 7.489, 24.643], [9.504, 3.082, 14.842], [10.313, 2.345, 18.973], [5.964, 5.868, 20.657], [7.664, 5.639, 19.469], [1.034, 2.2, 20.627], [0.486, 5.733, 22.686], [0.795, 8.046, 15.677], [1.737, 5.737, 24.274], [6.992, 5.739, 24.275], [1.834, 7.759, 17.967], [4.544, 0.341, 20.972], [2.659, 5.393, 19.271], [9.574, 0.49, 23.169], [3.208, 9.241, 22.89], [2.884, 0.49, 24.705], [3.209, 5.74, 22.888], [0.483, 2.237, 22.688], [8.14, 0.488, 24.697], [4.324, 0.49, 23.181], [6.746, 7.816, 17.76], [8.403, 7.979, 19.348], [0.62, 9.183, 20.632], [5.707, 9.24, 20.596], [4.325, 3.991, 23.178], [9.127, 7.196, 17.539], [4.064, 3.87, 18.857], [2.554, 2.44, 19.153], [0.485, 9.234, 22.688], [8.456, 2.238, 22.881], [1.737, 2.238, 24.274], [2.883, 7.489, 24.703], [1.031, 5.536, 20.638], [7.688, 2.454, 19.248], [2.355, 0.043, 17.46], [8.319, 4.576, 17.199], [2.918, 10.077, 14.35], [5.643, 8.768, 16.454], [1.062, 2.682, 16.541], [7.614, 2.003, 12.761], [7.86, 3.199, 14.212], [3.244, 5.917, 14.613], [0.384, 6.721, 17.196], [5.805, 0.01, 16.84], [2.335, 4.494, 12.362], [3.586, 4.047, 16.746], [9.524, 2.665, 11.054], [6.814, 5.651, 17.502], [5.956, 3.989, 17.858], [5.74, 6.106, 16.04], [4.898, 1.859, 18.527], [4.401, 9.12, 18.976], [4.164, 3.345, 13.886], [0.391, 5.823, 13.571], [0.822, 0.343, 15.2], [4.41, 4.766, 15.176], [2.106, 9.384, 16.007], [1.894, 0.271, 20.395]]}, "structure_after_r2SCAN": {"cell_angstrom": [10.5, 10.5, 30.0], "elements": "O O Si O O O O O O O Si O O O Si Si O O Si Si O O Si Si O O Si O Si Si O Si Si Si Si Si O Si Si O Si O Si O O O O O Si O O O O O O Si O O O O O O O Si O O Si O O O O O O Hf Hf Hf O O O Hf O O O O O Hf O O O Hf Hf Hf O O O Hf O O O O O Hf O O O O O O O Hf O O O O Hf O Hf O O Hf Hf O O O Hf O O O O O Hf O Hf Hf Hf Hf O Hf O O O Hf O Hf O O O O Nb Ba O Nb O Nb O O O O Nb O O O O O Ba O Nb Nb O", "tags": "1010001011010010111101101000001110001111111110101111000010000010000101112211222121112211111212222121121221212212111112122111222222211112111222211111111111111111111111111", "positions_angstrom": [[8.27, 8.56, 10.158], [10.096, 2.97, 6.219], [0.967, 9.647, 11.364], [10.276, 7.886, 8.342], [8.275, 9.634, 7.699], [0.673, 5.413, 7.461], [8.516, 5.118, 10.321], [6.567, 9.819, 5.554], [1.318, 6.538, 9.902], [1.26, 0.41, 12.305], [7.968, 6.648, 6.568], [6.966, 7.181, 12.934], [10.433, 0.871, 7.764], [6.603, 4.826, 8.56], [6.143, 8.563, 12.977], [10.237, 1.318, 6.209], [6.404, 2.849, 15.442], [6.736, 8.042, 20.62], [8.032, 2.054, 11.228], [2.108, 5.304, 10.74], [8.426, 7.992, 5.712], [3.463, 2.421, 11.411], [6.877, 5.604, 12.734], [3.906, 7.888, 8.118], [3.358, 6.362, 11.212], [9.047, 0.356, 5.585], [1.273, 0.52, 8.595], [5.052, 3.951, 6.739], [8.095, 9.594, 6.086], [8.754, 8.41, 8.651], [6.194, 5.239, 11.297], [3.58, 7.939, 11.138], [3.136, 2.723, 9.823], [2.573, 0.771, 6.055], [4.541, 2.48, 7.19], [5.128, 10.182, 6.219], [2.142, 8.579, 11.662], [1.688, 0.695, 13.826], [8.47, 9.604, 11.352], [7.276, 9.573, 12.424], [7.016, 4.542, 10.073], [5.872, 8.99, 14.518], [2.975, 3.207, 12.767], [2.816, 4.291, 9.68], [6.134, 4.916, 13.987], [2.347, 10.496, 7.49], [8.342, 4.928, 13.037], [4.578, 6.407, 7.969], [9.738, 4.053, 10.201], [0.525, 4.64, 10.876], [4.771, 8.461, 12.138], [7.007, 2.917, 10.309], [7.896, 7.128, 8.137], [5.435, 1.147, 6.901], [3.135, 2.264, 6.393], [9.962, 4.317, 7.182], [8.33, 0.563, 10.706], [4.354, 2.448, 8.796], [2.32, 7.533, 7.88], [6.473, 6.124, 6.211], [8.878, 5.3, 6.458], [1.109, 0.936, 5.374], [4.008, 8.455, 9.649], [0.96, 6.769, 8.355], [9.624, 3.639, 8.628], [4.681, 8.892, 7.105], [5.628, 5.337, 7.362], [1.871, 1.826, 9.35], [3.78, 10.468, 5.295], [9.975, 9.169, 11.892], [2.003, 2.283, 13.741], [0.909, 9.989, 9.791], [5.434, 6.157, 22.513], [6.689, 2.655, 24.095], [8.713, 4.394, 18.955], [6.307, 2.221, 17.277], [8.157, 6.159, 22.7], [5.435, 2.656, 22.513], [5.397, 0.906, 24.47], [3.086, 7.702, 18.929], [5.395, 7.912, 24.469], [9.602, 0.957, 20.872], [1.593, 4.335, 21.015], [-0.208, 5.793, 18.649], [0.142, 4.408, 24.461], [9.273, 7.908, 22.988], [1.6, 8.009, 20.343], [9.469, 7.968, 20.74], [9.637, 9.773, 18.833], [3.208, 0.978, 19.045], [8.59, 1.13, 18.994], [6.691, 9.654, 24.095], [7.991, 1.148, 17.162], [2.909, 2.658, 22.709], [5.438, 9.653, 22.511], [9.272, 4.408, 22.987], [0.143, 0.907, 24.462], [0.238, 5.589, 15.858], [8.159, 9.657, 22.701], [4.784, 6.462, 18.614], [7.111, 10.27, 19.515], [4.021, 7.91, 22.999], [3.556, 8.604, 16.406], [7.839, 7.906, 24.518], [2.584, 4.408, 24.521], [4.225, 7.818, 20.812], [5.396, 4.41, 24.47], [4.544, 4.59, 20.57], [7.836, 4.408, 24.513], [1.434, 9.656, 24.094], [9.528, 4.461, 20.802], [0.142, 7.908, 24.462], [9.265, 3.108, 14.942], [10.017, 2.722, 18.764], [5.655, 6.275, 20.477], [7.372, 5.984, 19.32], [0.714, 2.66, 20.456], [0.185, 6.152, 22.505], [0.462, 8.267, 15.464], [1.435, 6.155, 24.093], [6.691, 6.158, 24.094], [1.465, 8.128, 17.707], [4.268, 0.761, 20.819], [2.377, 5.828, 19.079], [9.272, 0.908, 22.989], [2.907, 9.66, 22.709], [2.583, 0.908, 24.524], [2.908, 6.159, 22.707], [0.182, 2.656, 22.507], [7.838, 0.906, 24.516], [4.023, 0.908, 23.0], [6.459, 8.203, 17.659], [8.124, 8.382, 19.182], [0.332, 9.615, 20.459], [5.418, 9.636, 20.434], [4.024, 4.41, 22.998], [8.789, 7.523, 17.367], [3.772, 4.274, 18.681], [2.24, 2.862, 18.985], [0.184, 9.653, 22.507], [8.155, 2.657, 22.7], [1.436, 2.657, 24.093], [2.581, 7.908, 24.522], [0.761, 5.983, 20.447], [7.395, 2.827, 19.059], [2.033, 0.323, 17.411], [8.046, 4.935, 17.022], [2.819, 10.159, 14.426], [5.367, 9.071, 16.327], [0.921, 2.926, 16.379], [7.524, 2.086, 12.771], [7.708, 3.353, 14.182], [3.108, 6.176, 14.373], [0.021, 6.997, 16.947], [5.459, 0.323, 16.684], [2.255, 4.565, 12.323], [3.303, 4.447, 16.595], [9.475, 2.745, 11.11], [6.556, 6.021, 17.349], [5.677, 4.365, 17.653], [5.51, 6.517, 15.881], [4.561, 2.256, 18.353], [4.102, 9.558, 18.858], [4.081, 3.564, 13.872], [0.367, 6.265, 13.34], [0.669, 0.471, 15.08], [4.256, 5.074, 15.056], [1.802, 9.561, 16.041], [1.586, 0.725, 20.292]]}, "run_times": ["melt and quench of 2 cells with the learned potential PET-MAD, 64 runs (169 atoms): 2,236 to 5,344 s each on 4 vCPUs (AMD EPYC, Intel Xeon).", "r²SCAN relaxation, 127 runs (169 atoms): 127 to 1,087 s each on 16 vCPUs (AMD EPYC, Intel Xeon).", "HSE06 single point, 4 runs (169 atoms): 777 to 958 s each on 16 vCPUs (Intel Xeon)."]}